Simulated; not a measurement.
{"formula": "Zr3Pt4Sb4", "space_group": "I-42m", "property": "lattice thermal conductivity", "of": {"temperature_K": 600}, "method": {"name": "the phonons' Boltzmann equation with three-phonon, four-phonon and isotope scattering, and wave-like tunnelling between branches, on forces from r²SCAN", "program": "The DFT code, phono3py 4.13 and FourPhonon 1.3, with our own scripts for the force constants", "known_error": "In our test of r²SCAN near 300 K on 44 crystals that are bonded in three dimensions, it lay typically 13% above single crystals' measured values and 50% above polycrystals', and one in ten was off by a factor of 2."}, "notes": ["The crystal is taken as perfectly ordered, and any mixing of its elements on one kind of site, as in a solid solution, would usually lower the conductivity, and greatly if their masses differ widely.", "The conductivity is a mean over directions, for the perfect lattice as it is at 0 K, whether or not that survives to this temperature.", "The force constants were fitted to the forces in 126 randomly displaced supercells, with Born charges found by perturbation theory with r²SCAN.", "The strongest bonds set the cubic forces' share, which says little of a loosely held atom.", "The carriers' medians are weighted by the heat that each mode carries, and that of the free path needn't be the product of the other two. These medians follow whichever modes still carry the heat, so more scattering can raise them.", "Branches are counted from the lowest at each wavevector.", "The phonons' mesh has 810 wavevectors, and a listed mode's share of the heat is that of all its equivalent wavevectors together. The modes nearest Γ also stand for the longer waves that the mesh misses, so their shares, and those of the lowest frequencies, depend on the mesh.", "Tunnelling between branches is in the conductivity, and is left out of the shares of the heat and of the medians.", "An element's sites are numbered in the order in which the structure lists them.", "Wavevectors q are in the reciprocal axes of the conventional cell.", "The values leave out spin–orbit coupling.", "The remaining notes are on the crystal's structure and ground state.", "The gap in r²SCAN is typically 20 to 30% too narrow, by our tests.", "With spin–orbit coupling a gap in r²SCAN is usually too narrow, so it needn't be nearer the real one than the gap without."], "structure": {"cell": {"a": 6.381, "c": 12.537}, "sites": [["Zr", "2a", 0, 0, 0], ["Zr", "4d", 0, 0.5, 0.25], ["Pt", "8i", 0.2355, 0.2355, 0.1307], ["Sb", "4c", 0, 0.5, 0], ["Sb", "4e", 0, 0, 0.2659]], "relaxed_in": "r²SCAN", "starting_structure": "a calculated one from the Open Quantum Materials Database"}, "values": {"conductivity_W_per_m_K": 3.9, "conductivity_by_axis_W_per_m_K": {"a": 4.0, "b": 4.0, "c": 3.7}, "isotopically_pure_conductivity_W_per_m_K": 3.9, "conductivity_in_100_nm_grains_W_per_m_K": 2.5, "conductivity_by_axis_within_one_100_nm_grain_W_per_m_K": {"a": 2.6, "b": 2.6, "c": 2.3}, "frequency_below_which_heat_is_carried_in_100_nm_grains_cm-1": {"50%": 54, "90%": 117}, "percent_of_heat_by_the_lowest_three_branches_in_100_nm_grains": 73, "lattice_thermal_diffusivity_mm2_per_s": 2.2, "isochoric_heat_capacity_MJ_per_m3_K": 1.76, "heat_carriers": {"median_free_path_nm": 48, "median_speed_km_per_s": 2.1, "median_lifetime_ps": 16, "percent_of_heat_capacity_that_carries_half_the_heat": 0.94}, "frequency_below_which_heat_is_carried_cm-1": {"50%": 42, "90%": 90}, "percent_of_heat_by_frequency_cm-1": {"0 to 20": 15, "20 to 40": 33, "40 to 60": 27, "60 to 80": 12, "80 to 100": 7, "100 to 120": 2, "120 to 140": 1, "over 140": 5}, "percent_of_heat_by_branch": {"1": 30, "2": 24, "3": 28, "4": 3, "5": 2, "6": 2, "7 to 33": 11}, "modes_that_carry_the_most_heat": [{"branch": 3, "at": "q = (1/9, 0, 0)", "equivalent_wavevectors": 4, "frequency_cm-1": 24, "speed_km_per_s": 4.1, "lifetime_ps": 67, "percent_of_heat": 4.7}, {"branch": 3, "at": "q = (1/9, 0, 1/5)", "equivalent_wavevectors": 8, "frequency_cm-1": 34, "speed_km_per_s": 4.2, "lifetime_ps": 31, "percent_of_heat": 3.6}, {"branch": 1, "at": "q = (1/9, 0, 1/5)", "equivalent_wavevectors": 8, "frequency_cm-1": 16, "speed_km_per_s": 2.1, "lifetime_ps": 100, "percent_of_heat": 2.8}, {"branch": 2, "at": "q = (1/9, 0, 0)", "equivalent_wavevectors": 4, "frequency_cm-1": 15, "speed_km_per_s": 2.5, "lifetime_ps": 100, "percent_of_heat": 2.6}, {"branch": 3, "at": "q = (0, 0, 1/5)", "equivalent_wavevectors": 2, "frequency_cm-1": 22, "speed_km_per_s": 4.1, "lifetime_ps": 84, "percent_of_heat": 2.6}, {"branch": 1, "at": "q = (1/9, 0, 0)", "equivalent_wavevectors": 4, "frequency_cm-1": 14, "speed_km_per_s": 2.4, "lifetime_ps": 100, "percent_of_heat": 2.4}, {"branch": 2, "at": "q = (1/9, 0, 1/5)", "equivalent_wavevectors": 8, "frequency_cm-1": 19, "speed_km_per_s": 2.4, "lifetime_ps": 51, "percent_of_heat": 2.0}, {"branch": 3, "at": "q = (2/9, 1/9, 1/5)", "equivalent_wavevectors": 16, "frequency_cm-1": 59, "speed_km_per_s": 3.6, "lifetime_ps": 13, "percent_of_heat": 1.8}], "heat_capacity_weighted_anharmonic_linewidth_percent_of_frequency": 1.1, "cubic_forces_at_classical_thermal_displacements_percent_of_harmonic": 20, "four_phonon_percent_of_heat_carrying_phonons_scattering": 6, "tunnelling_percent_of_conductivity": 4}, "ground_state": {"method": "r²SCAN", "program": "dft", "energy_above_hull_meV_per_atom": 0, "magnetic_order": "none"}, "notes_on_the_results": {"notes": ["The conductivity would be 7% higher without four-phonon scattering, and unchanged in the relaxation-time approximation.", "Our own correction for the longest sound waves, which phono3py's mesh samples poorly, gives 12% of the conductivity.", "The grains' walls are taken to scatter every phonon. The conductivity in grains includes 0.14 W/(m K) of tunnelling, which was calculated again with the walls' scattering added to the modes' widths. The values by axis within one grain include tunnelling.", "Tunnelling isn't calculated again for the mean values without four-phonon scattering and with one isotope of each element, but is held at 0.14 W/(m K).", "By the fitted force constants, the lowest optical mode at Γ is 91 cm⁻¹, with 67% of its kinetic energy on Pt and 31% on Sb (25% on Sb1); and the lowest mode of the waves that double the cell, at the zone-boundary point q = (0, 0, 1), is 53 cm⁻¹, moving the atoms mostly perpendicular to c, with 55% of its kinetic energy on Pt, 29% on Sb (20% on Sb2) and 16% on Zr (15% on Zr2). A mode can be low because its atoms are heavy, so these shares needn't show which atom is held most loosely.", "A separate calculation of its harmonic spectrum, by frozen waves, found no imaginary mode at its own wavevectors."]}, "run_times": {"this_property": ["Drawing of randomly displaced supercells: 1 s on 4 vCPUs (AMD EPYC).", "r²SCAN single point, 118 runs: from 7 s (33 atoms, 12 k-points) to 41 s (55 atoms, 16 k-points) on 16 vCPUs (AMD EPYC), summing to 38 min.", "r²SCAN single point, 12 runs (33 atoms, 9 k-points): 19 to 38 s each on 4 vCPUs (AMD EPYC), summing to 5.1 min.", "r²SCAN DFPT permittivity and Born charges with their ground state (11 atoms, 75 k-points, further k-points of its own for the field's response): 32 s on 16 vCPUs (AMD EPYC).", "phono3py and FourPhonon, phonon Boltzmann transport with three-phonon scattering and randomly sampled four-phonon processes, after a fit of force constants to given forces (11 atoms, 810 three-phonon q-points): 2.8 min on 16 vCPUs (Intel Xeon).", "Together these used 11 vCPU-hours."]}}